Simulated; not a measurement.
{"formula": "CsCdInBr6", "space_group": "P312", "property": "relaxed structure and formation energy", "method": {"name": "r²SCAN+rVV10", "program": "dft"}, "notes": ["A learned potential took the relaxation's first steps, and DFT finished it. No distortion of lower symmetry was looked for, except any that an order of spins or orbitals brings, so the crystal may be unstable against one.", "The hull is built from a list of measured and predicted phases of these elements, in the same method. Most of those were relaxed by a learned potential and then loosely by DFT, which in a few left the potential's cell as it was.", "The formation energy is relative to bcc Cs, hcp Cd, fcc In and solid Br₂.", "Our list of phases has no other structure of this formula, so none was compared.", "The gap of a halide in r²SCAN+rVV10 is typically 25 to 35% too narrow, by our tests."], "structure": {"cell": {"a": 6.992, "c": 8.135}, "sites": [["Cs", "1a", 0, 0, 0], ["Cd", "1d", "1/3", "2/3", 0.5], ["In", "1f", "2/3", "1/3", 0.5], ["Br", "6l", 0.3676, 0.0087, 0.6928]], "relaxed_in": "r²SCAN+rVV10", "before_relaxation": {"source": "a calculated one from the Alexandria database", "space_group": "P312", "cell": {"a": 7.195, "c": 8.177}, "sites": [["Cs", "1a", 0, 0, 0], ["Cd", "1d", "1/3", "2/3", 0.5], ["In", "1f", "2/3", "1/3", 0.5], ["Br", "6l", 0.3785, 0.0092, 0.6952]]}}, "values": {"formation_energy_eV_per_atom": -1.246, "energy_above_hull_meV_per_atom": 50, "cohesive_energy_eV_per_atom": 2.76, "band_gap_eV": 3.31, "gap_is_direct": false, "least_direct_gap_eV": 3.33, "density_g_per_cm3": 4.05, "volume_Å3_per_atom": 38.27, "magnetic_order": "none", "dimensions_of_bonding": 3, "is_polar": false, "nearest_neighbours_Å": {"In–Br": 2.69, "Cd–Br": 2.77, "Cs–Br": 3.56}, "neighbours": {"Cs": "6 Br at 3.56 Å [CsBr₆ octahedron, angles 76 to 105°]", "Cd": "6 Br at 2.77 Å [CdBr₆ octahedron, angles 83 to 95°]", "In": "6 Br at 2.69 Å [InBr₆ octahedron, angles 86 to 95°]", "Br": "1 In at 2.69 Å, 1 Cd at 2.77 Å (In–Br–Cd 95°) and 1 Cs at 3.56 Å"}, "lowest_mixture_of_other_formulas": [{"formula": "Cs3In2Br9", "space_group": "P6_3/mmc", "share_of_atoms": 0.518, "formation_energy_eV_per_atom": -1.537, "structure_is_from": "Alexandria"}, {"formula": "CdBr2", "space_group": "P6_3mc", "share_of_atoms": 0.333, "formation_energy_eV_per_atom": -1.048, "structure_is_from": "the Materials Project"}, {"formula": "InBr3", "space_group": "C2/m", "share_of_atoms": 0.148, "formation_energy_eV_per_atom": -1.007, "structure_is_from": "the Materials Project"}], "energy_above_that_mixture_meV_per_atom": 50}, "notes_on_the_results": {"notes": ["Through its 6 Br, Cd shares edges with 3 In. Through its 6 Br, In shares edges with 3 Cd. That count leaves out Cs.", "No moments survive from a start with parallel spins.", "The band gap is indirect, from a point near k = (0.22, −0.11, 0.11) to Γ. At their nearest, the two edges' k-points lie 0.21 Å⁻¹ apart. The least direct gap lies at Γ. Here k is in the reciprocal axes of the conventional cell."], "on_the_method": {"known_error": "On compounds with a large volume per atom in our tests, it missed measured formation enthalpies by 0.06 eV per atom and volumes by 1.7% on average. Its competing phases and elements may have used any of our builds. Put on one zero, their energies agreed within 0.13 meV per atom in nine of ten, but about one magnetic run in fifty ended in another state."}}, "run_times": {"relaxation_and_ground_state": ["The learned potential PET-MAD, first guess at the structure, which DFT may not use (9 atoms): 10 s on 4 vCPUs (AMD EPYC).", "r²SCAN+rVV10 single point (9 atoms, 48 k-points, spin-polarised): 10 s on 4 vCPUs (Intel Xeon).", "r²SCAN+rVV10 relaxation (9 atoms, 48 k-points, 7 steps): 12 s on 4 vCPUs (AMD EPYC).", "r²SCAN+rVV10 relaxation (9 atoms, 150 k-points, 2 steps): 20 s on 16 vCPUs (Intel Xeon).", "r²SCAN+rVV10 single point with band energies, 3 runs (9 atoms, 48 k-points): from 9 s (bands at 21 k-points) to 12 s (bands at 12 k-points) on 4 vCPUs, summing to 32 s.", "Together these used 9.6 vCPU-minutes."]}}